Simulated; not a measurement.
{"formula": "C14H32Gd2O28", "space_group": "P-1", "property": "band gap and magnetic moments under pressure", "method": {"name": "r²SCAN+rVV10, from cells of slightly less and more volume with the shape and atoms relaxed, at 0 K", "program": "dft", "known_error": "In our tests of r²SCAN on nine mostly stiff crystals without moments, the gap's dE/d ln V was on average 1.0 eV from the measured one and its dE/dP 7 meV per GPa, though a soft crystal's error per GPa can be many times that, and those tests say nothing of a magnet's slopes."}, "notes": ["The remaining notes are on the crystal's structure and ground state.", "The gap in r²SCAN+rVV10 is typically 20 to 30% too narrow, by our tests.", "r²SCAN+rVV10 can choose the wrong magnetic order, or give one to a crystal that really has none."], "caution": "Some of these results are doubtful; see the notes after them.", "structure": {"cell": {"a": 6.078, "b": 8.679, "c": 12.982, "alpha": 100.67, "beta": 101.69, "gamma": 96.91}, "sites": [["Gd", "2i", 0.2511, 0.2226, 0.224], ["H", "2i", 0.0613, 0.7514, 0.426], ["H", "2i", 0.1552, 0.64, 0.9976], ["H", "2i", 0.1173, 0.3554, 0.789], ["H", "2i", 0.1757, 0.1136, 0.6848], ["H", "2i", 0.1807, 0.9272, 0.3149], ["H", "2i", 0.1663, 0.3183, 0.4538], ["H", "2i", 0.2138, 0.5189, 0.0688], ["H", "2i", 0.2522, 0.9831, 0.5191], ["H", "2i", 0.3003, 0.591, 0.5005], ["H", "2i", 0.3697, 0.495, 0.7435], ["H", "2i", 0.2843, 0.4559, 0.8942], ["H", "2i", 0.3501, 0.758, 0.8579], ["H", "2i", 0.366, 0.2231, 0.8741], ["H", "2i", 0.4232, 0.3087, 0.6027], ["H", "2i", 0.46, 0.2082, 0.0306], ["H", "2i", 0.4656, 0.8965, 0.1112], ["C", "2i", 0.0511, 0.9297, 0.0185], ["C", "2i", 0.0795, 0.9527, 0.5302], ["C", "2i", 0.0906, 0.991, 0.6508], ["C", "2i", 0.2324, 0.8842, 0.7073], ["C", "2i", 0.2488, 0.5952, 0.2896], ["C", "2i", 0.3964, 0.5109, 0.4591], ["C", "2i", 0.4653, 0.576, 0.3668], ["O", "2i", -0.0023, 0.7979, 0.9534], ["O", "2i", 0, 0.2134, 0.5105], ["O", "2i", 0.1313, 0.0305, 0.3292], ["O", "2i", 0.1354, 0.7967, 0.7577], ["O", "2i", 0.158, 0.7165, 0.313], ["O", "2i", 0.1686, 0.4847, 0.2085], ["O", "2i", 0.1809, 0.9588, 0.1108], ["O", "2i", 0.2573, 0.5639, 0.0116], ["O", "2i", 0.2607, 0.3607, 0.4086], ["O", "2i", 0.2793, 0.3867, 0.8231], ["O", "2i", 0.3893, 0.1275, 0.9027], ["O", "2i", 0.4267, 0.5399, 0.6862], ["O", "2i", 0.4349, 0.8915, 0.6988], ["O", "2i", 0.4948, 0.2547, 0.1095]], "relaxed_in": "r²SCAN+rVV10", "starting_structure": "a measured one from the Crystallography Open Database"}, "values": {"gap_slope_with_pressure_meV_per_GPa": 12.2, "gap_slope_with_log_volume_eV": -0.4, "least_direct_gap_slope_with_log_volume_eV": -0.88, "log_moment_slope_with_log_volume": 0.0, "hydrostatic_bulk_modulus_GPa": 32.6}, "ground_state": {"method": "r²SCAN+rVV10", "program": "dft", "energy_above_hull_meV_per_atom": 91, "band_gap_eV": 4.32, "magnetic_order": "ferromagnetic", "kind_of_order_is_decided_in_this_method": false}, "notes_on_the_results": {"notes": ["With 2% less and more volume (steps of 0.02 in ln V), and the shape and atoms relaxed, in the same magnetic order, the pressure changes by +0.68 and −0.63 GPa, which is a bulk modulus of 32.6 GPa. Each 1% of volume changes a by 0.36%, b by 0.44% and c by 0.19%, and the angles too.", "The r²SCAN+rVV10 gap changes by +6 meV when squeezed and by −10 meV when stretched, so dE/d ln V is −0.40 eV and dE/dP is 12.2 meV per GPa.", "The least direct gap changes by +16 meV when squeezed and by −20 meV when stretched, so its dE/d ln V is −0.88 eV and its dE/dP is 27.1 meV per GPa.", "The integral of the spin density's size, which is 0.19 μB per atom, changes by 0.00% when squeezed and by 0.00% when stretched, so d ln m/d ln V is 0.00. The net moment doesn't change.", "A slope of under 1 eV in the volume is within the method's error, so even its sign is unsure.", "The remaining notes are on the crystal's structure and ground state.", "The magnetic order is undecided, since the lowest states are too close to rank with confidence."]}, "run_times": {"this_property": ["r²SCAN+rVV10 relaxation in a fixed cell, 9 runs (76 atoms, 72 k-points, spin-polarised): from 2.1 min (5 steps) to 9.2 min (8 steps) on 16 vCPUs, summing to 50 min.", "r²SCAN+rVV10 single point with band energies, 3 runs (76 atoms, 72 k-points, bands at 48 k-points, spin-polarised): 94 s to 3.1 min each on 16 vCPUs, summing to 6.8 min.", "Together these used 15 vCPU-hours."]}}